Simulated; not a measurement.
{"formula": "TeO2", "space_group": "P2_12_12_1", "property": "point defect", "of": {"defect": "interstitial H"}, "method": {"name": "HSE06 supercell at one k-point, with the atoms held where r²SCAN left them after a search in PBEsol, and corrected for its size", "program": "VASP 6.6.1, with our DFT code for the band gap and the permittivities, and pydefect 0.10.1 for the correction", "known_error": "Hydrogen's levels were 0.09 eV from measured ones on average in eight semiconductors, though in wide gaps it came out deep where a shallow state is also seen."}, "notes": ["Charges from +1 to −1 were calculated, in a supercell of 48 atoms whose images lie 9.8 Å apart. There, at one mean-value k-point, away from Γ, VASP relaxed 14 defect structures with PBEsol, and then, with r²SCAN, the best at each charge that the defect held. A relaxation stops, often at its first step in the second functional, once it is predicted to gain under 4 meV more in the first or 8 meV in the second, and that gain is counted. One that runs out of steps may have up to 50 meV left. The size correction (after Kumagai and Oba) uses a static permittivity of 11 to 22 by axis.", "Only its likeliest places were calculated, so a lower one may have been missed. Only the nearest neighbours are listed, so longer bonds may be left out.", "The remaining notes are on the crystal's structure and ground state.", "The gap in r²SCAN is typically 20 to 30% too narrow, by our tests.", "With spin–orbit coupling a gap in r²SCAN is usually too narrow, so it needn't be nearer the real one than the gap without."], "caution": "Some of these results are doubtful; see the notes after them.", "structure": {"cell": {"a": 4.433, "b": 4.882, "c": 8.785}, "sites": [["Te", "4a", 0.1184, 0.0321, 0.3975], ["O", "4a", 0.1712, 0.2464, 0.2246], ["O", "4a", 0.2252, 0.3572, 0.5397]], "relaxed_in": "r²SCAN", "starting_structure": "a measured one from the Crystallography Open Database"}, "values": {"host_band_gap_eV": 4.25, "stable_charges": [1, -1], "transition_levels": [{"charges": "+1/-1", "above_valence_band_eV": 3.33, "below_conduction_band_eV": 0.92}]}, "ground_state": {"method": "r²SCAN", "program": "our DFT code", "energy_above_hull_meV_per_atom": 0, "magnetic_order": "none"}, "notes_on_the_results": {"notes": ["VASP then ran HSE06 on three of the defect's structures and on the perfect cell, with the atoms held. Those are the states that were stable in r²SCAN or might become so, and the hybrid hasn't tested any other charge. The valence-band top is the perfect cell's highest level, moved by r²SCAN's step from its k-point to the true top, and the gap of 4.2 eV is HSE06's by our DFT code. These values leave out spin–orbit coupling, which narrows the ground state's gap by 0.13 eV.", "As the Fermi level rises through the gap, the defect's charge goes from +1 to −1. (+1/−1) lies 3.33 eV above the valence-band top and 0.92 eV below the conduction-band bottom. It takes more than one electron at once (negative U), and there the charge 0 lies 0.22 eV higher.", "Counting from the valence-band top, the study from r²SCAN's energies, in the same gap, has (+1/−1) at 3.19 eV.", "At a charge of +1, it has 1 O at 0.96 Å. At a charge of −1, it has 1 Te at 1.71 Å.", "HSE06 often makes so wide a gap too narrow, by a few tenths of an eV or, in the widest, by over 2 eV, so levels may lie further from one edge or both than is given, and one just inside the true gap may be missed."]}, "run_times": {"this_property": ["Our DFT code, r²SCAN single point (12 atoms, 48 k-points): 8 s on 4 vCPUs (AMD EPYC).", "Our DFT code, HSE06 single point with band energies (12 atoms, 32 k-points, bands at 4 k-points): 43 s on 16 vCPUs (AMD EPYC).", "Our DFT code, r²SCAN single point with band energies (12 atoms, 108 k-points, bands at 4 k-points): 9 s on 4 vCPUs (AMD EPYC).", "Our DFT code, r²SCAN DFPT Γ-point phonons, permittivity and Born charges with their ground state (12 atoms, 48 k-points, further k-points of its own for the field's response): 21 s on 16 vCPUs (AMD EPYC).", "pydefect, finite-size charge corrections, 17 runs: 2 to 3 s each on 4 vCPUs, summing to 37 s.", "Its runs, timed or not, include those on the perfect crystal, and the semilocal search for the defect's structures."]}}